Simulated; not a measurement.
{"formula": "Cs2NaScF6", "space_group": "Fm-3m", "property": "point defect", "of": {"defect": "F vacancy"}, "method": {"name": "HSE06 supercell at one k-point, with the atoms held where r²SCAN left them after a search in PBEsol, and corrected for its size", "program": "VASP 6.6.1, with our DFT code for the band gap and the permittivities, and pydefect 0.10.1 for the correction", "known_error": "Seven anion vacancies' levels were 0.5 eV from measured ones on average."}, "notes": ["Charges from +1 to −1 were calculated, in a supercell of 60 atoms whose images lie 10.8 Å apart. There, at one mean-value k-point, away from Γ, VASP relaxed seven defect structures with PBEsol, and then, with r²SCAN, the best at each charge that the defect held. A relaxation stops, often at its first step in the second functional, once it is predicted to gain under 4 meV more in the first or 8 meV in the second, and that gain is counted. One that runs out of steps may have up to 50 meV left. The size correction (after Kumagai and Oba) uses a static permittivity of 7.0.", "The remaining notes are on the crystal's structure and ground state.", "The gap of a halide in r²SCAN is typically 25 to 35% too narrow, by our tests."], "caution": "Some of these results are doubtful; see the notes after them.", "structure": {"cell": {"a": 8.823}, "sites": [["Cs", "8c", 0.25, 0.25, 0.25], ["Na", "4a", 0, 0, 0], ["Sc", "4b", 0.5, 0.5, 0.5], ["F", "24e", 0.2697, 0, 0]], "relaxed_in": "r²SCAN", "starting_structure": "a calculated one from the Materials Project"}, "values": {"host_band_gap_eV": 9.44, "stable_charges": [1, 0, -1], "transition_levels": [{"charges": "+1/0", "above_valence_band_eV": 6.94, "below_conduction_band_eV": 2.5}, {"charges": "0/-1", "above_valence_band_eV": 8.72, "below_conduction_band_eV": 0.72}]}, "ground_state": {"method": "r²SCAN", "program": "our DFT code", "energy_above_hull_meV_per_atom": 0, "magnetic_order": "none"}, "notes_on_the_results": {"notes": ["VASP then ran HSE06 on three of the defect's structures and on the perfect cell, with the atoms held. Those are the states that were stable in r²SCAN or might become so, and the hybrid hasn't tested any other charge. The valence-band top is the perfect cell's highest level, moved by r²SCAN's step from its k-point to the true top, and the gap of 9.4 eV is HSE06's by our DFT code.", "As the Fermi level rises through the gap, the defect's charge goes from +1 to 0, then −1. (+1/0) lies 6.94 eV above the valence-band top and 2.50 eV below the conduction-band bottom. (0/−1) lies 8.72 eV above the valence-band top and 0.72 eV below the conduction-band bottom.", "Counting from the valence-band top, the study from r²SCAN's energies, in the same gap, has (+1/0) at 6.81 eV; (0/−1) at 8.74 eV.", "At a charge of +1, its nearest Sc (at first 2.03 Å away) moves about 0.3 Å outwards, and its nearest Na (at first 2.38 Å away) moves about 0.2 Å outwards. At a charge of 0, with one unpaired electron and 73% of the atoms' spin on one Sc, its nearest Sc (at first 2.03 Å away) moves by under 0.05 Å on average, and its nearest Na (at first 2.38 Å away) moves about 0.1 Å outwards. At a charge of −1, its nearest Sc (at first 2.03 Å away) moves about 0.15 Å inwards, and its nearest Na (at first 2.38 Å away) moves about 0.15 Å inwards.", "In the study in r²SCAN, the last electron at a charge of −1 is bound hardly more deeply, if at all, than one that traps itself in the perfect crystal, which gains 1.62 eV with its self-interaction avoided. So it may belong or pass to the host, and that charge may not be stable. HSE06 often makes so wide a gap too narrow, by a few tenths of an eV or, in the widest, by over 2 eV, so levels may lie further from one edge or both than is given, and one just inside the true gap may be missed."]}, "run_times": {"this_property": ["Our DFT code, r²SCAN single point (10 atoms, 4×4×4 k-mesh): 4 s on 4 vCPUs (AMD EPYC).", "Our DFT code, HSE06 single point with band energies (10 atoms, 3×3×3 k-mesh, bands at 3 k-points): 15 s on 16 vCPUs (AMD EPYC).", "Our DFT code, r²SCAN single point with band energies (10 atoms, 5×5×5 k-mesh, bands at 4 k-points): 4 s on 4 vCPUs (AMD EPYC).", "Our DFT code, r²SCAN DFPT Γ-point phonons, permittivity and Born charges with their ground state (10 atoms, 4×4×4 k-mesh, further k-points of its own for the field's response): 33 s on 4 vCPUs (AMD EPYC).", "pydefect, finite-size charge corrections, 8 runs: 2 to 3 s each on 4 vCPUs, summing to 18 s.", "Its runs, timed or not, include those on the perfect crystal, and the semilocal search for the defect's structures."]}}